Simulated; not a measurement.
{"formula": "Cs2(HF)(HF2)Cl", "space_group": "Fmm2", "property": "relaxed structure and formation energy", "method": {"name": "r²SCAN", "program": "dft", "known_error": "On oxides and halides in our tests, it missed measured formation enthalpies by 0.07 eV per atom and volumes by 1% on average. Its competing phases and elements may have used any of our builds. Put on one zero, their energies agreed within 0.13 meV per atom in nine of ten, but about one magnetic run in fifty ended in another state."}, "notes": ["A learned potential took the relaxation's first steps, and DFT finished it. No distortion of lower symmetry was looked for, except any that an order of spins or orbitals brings, so the crystal may be unstable against one.", "The hull is built from a list of measured and predicted phases of these elements, in the same method. Most of those were relaxed by a learned potential and then loosely by DFT, which in a few left the potential's cell as it was.", "The formation energy leaves out zero-point energy, which matters with so much hydrogen.", "A label such as H1 counts that element's sites, in the structure's order.", "The formation energy is relative to bcc Cs, H₂ molecules, Cl₂ molecules and F₂ molecules.", "Our list of phases has no other structure of this formula, so none was compared.", "The gap of a halide in r²SCAN is typically 25 to 35% too narrow, by our tests."], "structure": {"cell": {"a": 8.12, "b": 9.411, "c": 8.918}, "sites": [["Cs", "8b", 0.25, 0.25, 0], ["H", "4a", 0, 0, 0.1431], ["H", "4a", 0, 0, 0.7275], ["Cl", "4a", 0, 0, 0.3385], ["F", "4a", 0, 0, 0.031], ["F", "8c", 0, 0.1218, 0.7259]], "relaxed_in": "r²SCAN", "before_relaxation": {"source": "a calculated one from the Open Quantum Materials Database", "space_group": "Fmm2", "cell": {"a": 7.689, "b": 9.019, "c": 8.592}, "sites": [["Cs", "8b", 0.25, 0.25, 0], ["H", "4a", 0, 0, 0.1421], ["H", "4a", 0, 0, 0.7333], ["Cl", "4a", 0, 0, 0.3349], ["F", "4a", 0, 0, 0.0217], ["F", "8c", 0, 0.1279, 0.7301]]}}, "values": {"formation_energy_eV_per_atom": -2.173, "energy_above_hull_meV_per_atom": 42, "cohesive_energy_eV_per_atom": 3.42, "band_gap_eV": 6.3, "gap_is_direct": true, "least_direct_gap_eV": 6.3, "density_g_per_cm3": 3.51, "volume_Å3_per_atom": 21.3, "magnetic_order": "none", "dimensions_of_bonding": 3, "is_polar": true, "nearest_neighbours_Å": {"H–F": 1.0, "H–Cl": 1.74, "Cs–F": 3.1}, "neighbours": {"Cs": "6 F (2 at 3.10, 2 at 3.12 and 2 at 3.40 Å) and 2 Cl at 3.43 Å [2 more Cl at 4.33 Å]", "H1": "1 F at 1.00 Å and 1 Cl at 1.74 Å", "H2": "2 F at 1.15 Å (179° apart)", "Cl": "1 H at 1.74 Å and 4 Cs at 3.43 Å", "F1": "1 H at 1.00 Å and 4 Cs at 3.12 Å", "F2": "1 H at 1.15 Å and 4 Cs (2 at 3.10 and 2 at 3.40 Å)"}, "lowest_mixture_of_other_formulas": [{"formula": "CsH2F3", "space_group": "P2_12_12_1", "share_of_atoms": 0.75, "formation_energy_eV_per_atom": -2.204, "structure_is_from": "the Materials Project"}, {"formula": "CsCl", "space_group": "Pm-3m", "share_of_atoms": 0.25, "formation_energy_eV_per_atom": -2.248, "structure_is_from": "the Materials Project"}], "energy_above_that_mixture_meV_per_atom": 42}, "notes_on_the_results": {"notes": ["No moments survive from a start with parallel spins.", "The band gap is direct, at Γ."]}, "run_times": {"relaxation_and_ground_state": ["The learned potential PET-MAD, first guess at the structure, which DFT may not use (8 atoms): 13 s on 4 vCPUs (Intel Xeon).", "r²SCAN single point, 2 runs (8 atoms): 13 s (6×6×6 k-mesh) and 19 s (4×4×4 k-mesh, spin-polarised) on 4 vCPUs (Intel Xeon).", "r²SCAN relaxation (8 atoms, 4×4×4 k-mesh, 6 steps): 15 s on 4 vCPUs (Intel Xeon).", "r²SCAN single point with band energies, 2 runs (8 atoms, 4×4×4 k-mesh): 8 s (bands at 4 k-points) and 23 s (bands at 87 k-points) on 4 vCPUs (Intel Xeon).", "Together these used 6.1 vCPU-minutes."]}}